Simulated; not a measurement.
{"formula": "CsYMnCl6", "space_group": "P312", "property": "magnetic ordering temperature, exchange couplings and magnons", "method": {"name": "r²SCAN+U+rVV10 (U = 1.7 eV on Mn) fit to collinear orders' energies, with a classical Monte Carlo", "program": "The DFT code and UppASD 6.0.2", "known_error": "On oxides and fluorides with a U it was mostly too low, and came within a quarter of the measured ordering temperature for 7 of 9 in our first test but only 1 of 11 in a second, where it gave 0.1 to 2 times the measured one, and it was far too high for a ferromagnetic iodide."}, "notes": ["These values belong to the calculated collinear order, which may well not be the real one, and another order would have others.", "The couplings are from the energies of collinear orders, with the relaxed crystal held. 10 runs were made, in cells of up to 36 atoms. The k-meshes have 12 to 32 points.", "The model leaves out anisotropy, which can hold a collinear order against a small gain.", "The Curie–Weiss temperature is much rougher than an ordering temperature, and can have the wrong sign where couplings compete.", "A coupling's neighbours are the number of such pairs that an atom of its first site has, on average.", "With the same couplings, quantum spins S would have mean-field and Curie–Weiss temperatures (S + 1)/S times as large as these classical ones.", "With a U the couplings and magnons may still be too strong. Classical spins order too low, which can hide that in the temperature.", "The remaining notes are on the crystal's structure and ground state.", "In our tests on five chlorides and bromides, the gap in r²SCAN with a U was up to 1.5 eV too narrow.", "r²SCAN+U+rVV10 can choose the wrong magnetic order, or give one to a crystal that really has none."], "caution": "Some of these results are doubtful; see the notes after them.", "values": {"curie_temperature_K": null, "mean_field_temperature_K": null, "curie_weiss_temperature_K": -0.48, "model_keeps_the_order": false, "magnon_bandwidth_meV": null, "mean_spins_with_what_they_induce_μB": {"Mn": 5.0}, "chief_couplings": [{"pair": "Mn–Mn", "distance_Å": 6.73, "neighbours": 6, "J_meV": -0.02}, {"pair": "Mn–Mn", "distance_Å": 7.63, "neighbours": 2, "J_meV": -0.01}]}, "structure": {"cell": {"a": 6.733, "c": 7.634}, "sites": [["Cs", "1a", 0, 0, 0], ["Y", "1d", "1/3", "2/3", 0.5], ["Mn", "1f", "2/3", "1/3", 0.5], ["Cl", "6l", 0.3792, 0.0103, 0.3045]], "relaxed_in": "r²SCAN+U+rVV10 (U = 1.7 eV on Mn)", "starting_structure": "a calculated one from the Alexandria database"}, "ground_state": {"method": "r²SCAN+U+rVV10", "program": "dft", "energy_above_hull_meV_per_atom": 42, "magnetic_order": "ferromagnetic", "kind_of_order_is_decided_in_this_method": false}, "notes_on_the_results": {"notes": ["They are fitted to E = −Σ J e·e over pairs of unit vectors, so a positive J favours parallel spins. There are 2 couplings, out to 7.6 Å, which take in those of longer bonds. The fit misses the energies by 0.00 meV per spin, where those energies span 0.09 meV per spin. One of the orders lies 0.08 meV per spin below the calculated order.", "All of one atom's couplings add up to: Mn −0.12 meV.", "Cooled in UppASD, the model ends in a spiral with a period of about 8.4 Å, 0.10 meV per spin below this order. In that state the Mn–Mn pairs at 6.73 Å that are parallel in this order have a mean cosine of −0.50, and the Mn–Mn pairs at 7.63 Å that are parallel in this order have a mean cosine of −1.00.", "In a classical Monte Carlo (UppASD) the cooled state orders at 0.14 K, against 0.26 K in mean field. Since that state isn't the collinear order that was calculated, neither of its temperatures is given as a value.", "The remaining notes are on the crystal's structure and ground state.", "The magnetic order is undecided, since the lowest states are too close to rank with confidence.", "The gap depends on the order: in r²SCAN+U+rVV10 and on the same k-points, another state, with opposed spins and no net moment, has a gap that is 0.07 eV wider."]}, "run_times": {"this_property": ["r²SCAN+U+rVV10 single point, 10 runs (spin-polarised): from 11 s (18 atoms, 24 k-points) to 38 s (36 atoms, 12 k-points) on 16 vCPUs, summing to 3.1 min.", "UppASD, classical Heisenberg Monte Carlo temperature scan with the model's ground state (1 spin and 4 couplings per cell, supercells of some thousands of spins): 27 s on 16 vCPUs (AMD EPYC).", "Together these used 57 vCPU-minutes."]}}